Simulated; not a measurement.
{"film": "hydrogenated amorphous silicon carbonitride (SiCN:H) with 21% H", "guest": "Rb", "method": "Plane-wave PAW DFT in our DFT code, at Γ, in fixed periodic cells with one added atom of the guest. Many starts were proposed by a learned potential, and r²SCAN found every structure here, with a cutoff of 330 eV, coarse grids and a held total spin. Energies are single points at those structures, with a free spin and the program's search for lower electronic states, in r²SCAN, r²SCAN+rVV10 and PBEsol at 570 eV, and in HSE06 and DD-PBE0 at 510 eV. (The cutoffs are smooth, and the program's warnings quote their upper ends, 10% higher.) Another method may prefer another site, spin or path than r²SCAN's. DD-PBE0 is PBE0 with 1/ε∞ of exact exchange, here 0.23. A full shell with a wide gap was tested for a magnetic state only in r²SCAN. There is no spin–orbit coupling, and no thermal or zero-point term. A cell's highest filled and lowest empty Kohn–Sham levels are given where they lie at the guest, shifted for its images, which can put them outside the gap.", "cells": "The film is modelled by 5 periodic cells, with no surface, which were chosen from 12 for a low energy and a wide gap. Each was built from chosen groups, with no dangling bond, by Wooten, Winer and Weaire's bond switching on our own rough springs, at a chosen 2.35 g/cm³, so its chemistry is assumed, and a deposited film has more defects. The learned potential PET-MAD-S 1.6 then relaxed each, with or without a brief anneal, and kept whichever of 60 or more local disturbances lowered it, and r²SCAN+rVV10 relaxed it to zero stress. This record uses 2 of them. Once relaxed, the first has one twofold N.", "check_against_measurements": "We found no measured energy of solution or charge level to check these against. Ten ions' bonds in silica, two silicate glasses and As₂Se₃ were a mean of 3.7% from those in X-ray absorption, and mostly too long, which missed our mark of 3%. The measured ions have compensating charges nearby, which these lack, and six are in a glass of another composition.", "known_errors": "Cells scatter by a median 0.14 eV, and in 10 trials another seed's first search moved the stablest energy by a mean of 0.15 eV (each about 6% of a typical one), and at worst by 0.65 eV. In cells four times as large, 9 energies at charge +1 moved by a mean of 0.02 eV (about 1%), 16 at +2 by 0.10 eV (2%), and 10 at higher charges by 0.25 eV (5%), and at worst by 0.53 eV. About a tenth of charged sites have a potential that is centred away from the guest, and can be further off. VASP's r²SCAN, at the same structures, differed from 21 energies of solution by a mean of 0.04 eV (1.5%). A search twice as hard found a site over 0.1 eV lower for 16 of 81 charges, and ended that much higher for 3. Real films have rarer and deeper sites, and other defects, than a few small cells do, and their density may differ.", "film_alone": {"atoms_in_a_cell": {"Si": 46, "N": 32, "C": 26, "H": 28}, "density_g_per_cm3": 2.51, "r²SCAN_permittivity_at_Γ_as_a_median_of_three_cells": {"static": 7.48, "optical": 4.29}, "gap_at_Γ_eV": {"r²SCAN": 3.16, "r²SCAN+rVV10": 3.14, "PBEsol": 2.68, "HSE06": 3.91, "DD-PBE0": 4.5}, "flaws_summed_over_these_cells": {"N with 2 bonds": 1, "C with 5 bonds": 1, "Si with 5 bonds": 1, "N with 4 bonds": 1}}, "definitions": "An energy of solution is that of moving one atom from its own crystal (bcc Rb, relaxed in each semilocal method on a dense mesh), or from the vacuum, to the lowest site found in a cell. Any electrons go to or from the middle of that method's gap. A real contact sets another Fermi level, and each eV higher adds the charge × 1 eV, so a negative energy needn't mean that the metal dissolves. A charge is the whole cell's, and needn't be the guest's oxidation state. Its images are corrected by Kumagai and Oba's scheme. Charges from 0 to +1 were tried. A learned potential relaxed over 100 starts in a cell, in its voids and its bonds, and at each charge r²SCAN relaxed the lowest few and some others. The guest replaces no atom, so a slow reaction with the film could end lower. A charge has values only if r²SCAN leaves no loose electron, hole or spin in the film in at least half of the cells, though the film's own bonds may take up or give a pair of electrons. A level under 0 or over the gap lies in a band. Two of the film's atoms count as bonded up to 0.33 Å over their covalent radii's sum, unless both are Si, Ge, B or P and they share two or more N, O or C neighbours. A bond is listed as broken or made only if their distance also changes by over 0.5 Å, and a metal's contacts with metals, Si or Ge aren't listed.", "stablest_charge_at_mid-gap": {"r²SCAN": "0", "r²SCAN+rVV10": "0", "PBEsol": "+1", "HSE06": "+1", "DD-PBE0": "+1"}, "its_mean_energy_of_solution_eV": {"from_its_crystal": {"r²SCAN": -1.15, "r²SCAN+rVV10": -1.43, "PBEsol": -0.83}, "from_the_free_atom": {"r²SCAN": -1.89, "r²SCAN+rVV10": -2.25, "PBEsol": -1.66, "HSE06": -1.54, "DD-PBE0": -1.55}}, "references'_moments_μB": {"the_free_atom": 1.0}, "mean_charge_levels_over_the_valence_edge_eV": {"r²SCAN": {"+1/0": 1.39}, "r²SCAN+rVV10": {"+1/0": 1.37}, "PBEsol": {"+1/0": 1.36}, "HSE06": {"+1/0": 2.08}, "DD-PBE0": {"+1/0": 2.36}}, "methods_agree_on": {"the_stablest_charge": false, "the_sign_from_its_crystal": true, "the_sign_from_the_free_atom": true}, "by_charge": {"0": {"mean_from_its_crystal_eV": {"r²SCAN": -1.15, "r²SCAN+rVV10": -1.43, "PBEsol": -0.82}, "mean_from_the_free_atom_eV": {"r²SCAN": -1.89, "r²SCAN+rVV10": -2.25, "PBEsol": -1.65, "HSE06": -1.42, "DD-PBE0": -1.43}, "r²SCAN_lowest_sites": {"cell 1": {"from_its_crystal_eV": -1.06, "film's_bonds_changed": {"broken": {"Si–C": 3, "Si–N": 1}, "made": {"Si–N": 2, "Si–C": 1, "Si–Si": 1}}, "neighbours_Å": "N 2.76, N 2.76, N 2.81, N 2.94, C 3.04, H 3.09, N 3.34", "cell's_moment_μB": 1.0, "guest's_Hirshfeld_moment_μB": 0.02, "lowest_empty_level": {"over_the_film's_valence_edge_eV": 1.19, "share_on_the_guest": 0.02}, "atoms_within_3.6_Å_of_the_guest_xyz": "N -1.37 2.38 -0.28; N -1.40 -2.38 0.08; N 2.36 -0.24 1.50; N 1.53 2.42 -0.64; H -2.28 -1.90 -0.07; C 2.34 -1.48 -1.25; Si -0.03 2.73 -1.41; H -0.14 1.77 -2.54; H -1.27 -0.22 2.85; Si -0.86 -2.50 1.70; H -1.78 -1.00 -2.39; H -3.19 0.34 0.21; Si 3.30 -0.37 -0.01; C -1.08 -1.81 -2.58; N 0.23 2.66 2.00; C 1.01 -2.83 1.60; C -1.70 -1.23 2.88; Si 1.60 3.04 1.02"}, "cell 2": {"from_its_crystal_eV": -1.23, "film's_bonds_changed": {"broken": {"Si–N": 1, "Si–C": 1}}, "neighbours_Å": "H 2.44, H 2.52, H 2.91, N 2.97, N 2.98, N 3.20, N 3.38", "guest's_Bader_charge_e": 0.85, "cell's_moment_μB": 1.0, "atoms_within_3.6_Å_of_the_guest_xyz": "H 0.28 2.31 0.70; H 1.15 -2.11 -0.75; H -0.92 0.82 2.63; N -1.45 0.22 -2.58; N -2.59 -1.26 0.72; N -2.63 1.81 0.24; H -0.82 -0.32 -3.16; H 3.35 -0.15 -0.37; N -0.48 -2.03 2.66; H 1.21 -0.05 -3.21; Si -3.46 0.25 0.32"}}}, "+1": {"mean_from_its_crystal_eV": {"r²SCAN": -0.96, "r²SCAN+rVV10": -1.23, "PBEsol": -0.83}, "mean_from_the_free_atom_eV": {"r²SCAN": -1.7, "r²SCAN+rVV10": -2.05, "PBEsol": -1.66, "HSE06": -1.54, "DD-PBE0": -1.55}, "r²SCAN_lowest_sites": {"cell 1": {"from_its_crystal_eV": -0.78, "charge_correction_in_that_eV": 0.27, "film's_bonds_changed": {"broken": {"Si–C": 2, "Si–N": 2, "Si–H": 1}, "made": {"Si–N": 3, "Si–C": 1, "Si–H": 1}}, "neighbours_Å": "H 2.49, H 2.61, H 2.73, H 2.76, H 2.76, N 2.89, N 3.02, N 3.35", "guest's_Bader_charge_e": 0.84, "cell's_moment_μB": 0, "atoms_within_3.6_Å_of_the_guest_xyz": "H -0.81 2.22 0.77; H 1.41 -1.34 -1.74; H -0.99 -1.85 1.74; H 0.13 -2.46 -1.23; H -2.11 -1.37 -1.13; N -1.16 1.90 1.68; N 2.06 -1.17 1.65; C 0.61 -1.99 -2.09; N 0.81 1.88 -2.22; H 1.52 -2.03 1.69; C -2.28 -0.94 -2.12; H -2.66 0.06 -1.97; N 2.69 1.94 -0.46; Si -0.71 -1.05 -3.17; Si 1.41 2.94 -1.12"}, "cell 2": {"from_its_crystal_eV": -1.14, "charge_correction_in_that_eV": 0.31, "film's_bonds_changed": "none", "neighbours_Å": "H 2.43, H 2.52, H 2.97, N 2.99, N 2.99, N 3.24, N 3.41", "guest's_Bader_charge_e": 0.86, "cell's_moment_μB": 0, "atoms_within_3.6_Å_of_the_guest_xyz": "H 0.16 2.29 0.80; H 1.11 -2.14 -0.75; H -0.99 0.87 2.66; N -2.58 -1.30 0.74; N -1.48 0.26 -2.59; N -2.68 1.78 0.35; H -0.84 -0.28 -3.18; H 3.32 -0.16 -0.36; N -0.51 -2.02 2.70; H 1.13 0.01 -3.25; Si -3.45 0.19 0.37"}}}}, "doubts": ["Some of these results are doubtful; see the notes after them."], "notes_on_the_results": {"doubts": ["No lower charge than the stablest was tried.", "At charge 0 in cell 1, the guest binds to or undoes a flaw of the cell's own (C with 5 bonds), which may hold some of the charge, and may be rarer in a real film.", "At charge 0 in cell 1, a site that was lower only by the film's own settling was passed over.", "At charge 0 in cell 2, in r²SCAN, r²SCAN+rVV10, PBEsol, HSE06 and DD-PBE0, much of the spin lies in the film, away from the guest.", "At charge 0 in cell 2, the guest binds to or undoes a flaw of the cell's own (N with 4 bonds), which may hold some of the charge, and may be rarer in a real film.", "At charge +1 in cell 1, the guest binds to or undoes a flaw of the cell's own (C with 5 bonds, N with 2 bonds), which may hold some of the charge, and may be rarer in a real film.", "At charge +1 in cell 1, the film ends 1.92 eV lower in r²SCAN once the guest is taken out again, and that gain isn't counted."]}, "run_times": ["the guest's starting places, by geometry alone, 2 runs: 18 to 23 s each on 4 vCPUs (AMD EPYC 9755).", "relaxations with a learned potential, and not DFT, 8 runs (133 atoms): 7 to 38 s each on one shared H100.", "relaxations at each charge, in r²SCAN at the searches' cutoff, in our DFT code, 2 runs (133 atoms): 35 to 73 s each on one H100.", "single points in r²SCAN, then r²SCAN+rVV10, then PBEsol, with the search for lower states, in our DFT code, 6 runs (132 to 133 atoms): 62 to 262 s each on 8 vCPUs (AMD EPYC, AMD EPYC 9755).", "single points in HSE06, then DD-PBE0, with the search for lower states, in our DFT code, 2 runs (132 atoms): 12 s each on one H200.", "relaxations at each charge, in r²SCAN at the searches' cutoff, in our DFT code (133 atoms): 156 s on 4 vCPUs (AMD EPYC 9755).", "relaxations of the film with the guest taken out, in r²SCAN at the searches' cutoff, in our DFT code, 5 runs (132 atoms): 75 to 215 s each on 4 vCPUs (AMD EPYC 9755).", "single points in r²SCAN, with the search for lower states, in our DFT code, 5 runs (132 atoms): 51 to 136 s each on 8 vCPUs (AMD EPYC 9755).", "single points in HSE06, then DD-PBE0, with the search for lower states, in our DFT code, 4 runs (133 atoms): 16 to 33 s each on one H100.", "the free atom in r²SCAN, in our DFT code (1 atoms): 24 s on 8 vCPUs (AMD EPYC).", "the free atom in r²SCAN+rVV10, in our DFT code (1 atoms): 31 s on 8 vCPUs (AMD EPYC).", "the free atom in PBEsol, in our DFT code (1 atoms): 10 s on 8 vCPUs (AMD EPYC).", "the free atom in HSE06, in our DFT code (1 atoms): 27 s on 8 vCPUs (AMD EPYC).", "the free atom in DD-PBE0, in our DFT code (1 atoms): 44 s on 8 vCPUs (AMD EPYC 9755).", "the guest's own crystal, relaxed in r²SCAN, in our DFT code (1 atoms): 12 s on 8 vCPUs (AMD EPYC).", "the guest's own crystal, relaxed in r²SCAN+rVV10, in our DFT code (1 atoms): 15 s on 8 vCPUs (AMD EPYC).", "the guest's own crystal, relaxed in PBEsol, in our DFT code (1 atoms): 9 s on 8 vCPUs (AMD EPYC)."]}